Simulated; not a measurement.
{"formula": "Ca3SnO", "space_group": "Pm-3m", "property": "refractive index and optical absorption", "method": {"name": "r²SCAN by independent particles, moved to HSE06's gap, without excitons, local fields, phonons or spin–orbit coupling", "program": "dft"}, "notes": ["Optical spectrum by independent particles, in the DFT code with r²SCAN, without excitons, local fields, phonons or spin–orbit coupling. Every transition is moved up by 0.23 eV, which makes the least direct gap 0.37 eV, as in HSE06. That is also its band gap.", "The remaining notes are on the crystal's structure and ground state.", "With spin–orbit coupling a gap in r²SCAN is usually too narrow, so it needn't be nearer the real one than the gap without."], "caution": "Some of these results are doubtful; see the notes after them.", "structure": {"cell": {"a": 4.817}, "sites": [["Ca", "3c", 0, 0.5, 0.5], ["Sn", "1a", 0, 0, 0], ["O", "1b", 0.5, 0.5, 0.5]], "relaxed_in": "r²SCAN", "starting_structure": "a measured one from the Crystallography Open Database"}, "values": {"refractive_index_at_589_nm": null, "onset_of_direct_absorption_at_1_per_μm_eV": null}, "ground_state": {"method": "r²SCAN", "program": "dft", "energy_above_hull_meV_per_atom": 0, "magnetic_order": "none"}, "notes_on_the_results": {"notes": ["The unshifted direct gap is under 0.15 eV. The dipoles grow as one over that gap, and a shift doesn't shrink them, so the absorption near the edge can be far too high. So none of the figures in these notes is given as a value.", "The transition across r²SCAN's least direct gap, at Γ, is allowed: its Kane energy 2|p|²/m is 4.6 eV, as a mean over polarisations. Both ends of the gap are degenerate there, and the Kane energy is for one state at one end, summed over those at the other. If their numbers differ, that one state is at the end with fewer.", "Averaged over polarisations, absorption reaches 1 per μm (10⁴ cm⁻¹) at 0.37 eV, which is at the band gap of 0.37 eV, and 10 per μm at 1.06 eV. At 589 nm (2.10 eV) it is 27 per μm.", "Up to 7 eV, the mean ε₂ has peaks of 7.9 at 0.6 eV, 9.1 at 2.5 eV, 15 at 3.6 eV and 10 at 4.6 eV.", "With the ions held, the mean permittivity is 16.23 in the static limit, for a long-wave index of 4.03. At 589 nm the refractive index is 3.25. That photon's energy lies above the direct gap, so the index there is the real part of a complex one, and can change fast with the wavelength. The index doesn't rise from 656 nm to 486, where it is 3.30 and 2.99, so it has no Abbe number.", "Sunlight (AM1.5G) offers 67.3 mA/cm² above the band gap of 0.37 eV, of which a film 500 nm thick on a mirror, with no reflection at its front, absorbs 67.2. With only the radiative loss of a perfect absorber with that gap, the film's efficiency would be 8.1%.", "The shift exceeds the gap that it corrects, so the strength of the absorption near the edge is uncertain.", "The remaining notes are on the crystal's structure and ground state.", "In r²SCAN, a gap as narrow as this crystal's is often half the real one, or less."], "on_the_method": {"known_error": "Our tests don't cover a spectrum that fails its checks."}}, "run_times": {"this_property": ["HSE06 single point (5 atoms, 128 k-points): 9 s on 16 vCPUs (AMD EPYC).", "HSE06 single point with band energies, 4 runs (5 atoms, 128 k-points, bands at 2 k-points): 17 to 20 s each on 16 vCPUs (AMD EPYC), summing to 74 s.", "r²SCAN single point with independent-particle optics, 2 runs (5 atoms, 250 k-points): 3 s (1 k-point for the optics, 22 empty bands) and 73 s (37 empty bands) on 4 vCPUs (AMD EPYC).", "Together these used 27 vCPU-minutes."]}}